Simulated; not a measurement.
{"formula": "Mn3Pt12In", "space_group": "P4/mmm", "property": "magnetocrystalline anisotropy and orbital moments", "method": {"name": "r²SCAN with spin–orbit coupling, in the projected form, by second variation, summed by tetrahedra", "program": "dft", "known_error": "On 20 ferromagnetic metals in our tests, given their measured structures and orders, it had the measured easy direction for 16 and the anisotropy constant within a factor of two for 10, but another order can reverse its sign. r²SCAN has no unique form for spins that can tilt. On 60 random magnets with small cells, in the DFT code but with smearing, older PAW data and coarser k-meshes, the spin–orbit part in its multicollinear form, which we trust less, differed from the projected form's by a median of 21%, and had the other sign for 6. In the projected form, second variation came within 10% of self-consistent runs for 56 of the 58 of those that had both."}, "notes": ["The anisotropy field is 2K/M, the magnetic hardness is √(K/μ₀M²), and the bound on the energy product is for a coercivity as large as that field.", "With so heavy an element, second variation can be a third off a self-consistent result.", "The anisotropy is for 0 K, and includes the dipolar energy. We haven't tested the orbital moments against measurements.", "An element's sites are numbered as they come in the structure.", "The remaining notes are on the crystal's structure and ground state.", "r²SCAN can give a metal moments that are too large, or that the real one lacks, and can choose the wrong order."], "values": {"anisotropy_constant_MJ_per_m3": 0.29, "anisotropy_energy_meV_per_magnetic_atom": 0.15, "easy_axis": "c", "direction_is_clear_of_the_k_point_error": true, "anisotropy_field_T": 1.1, "magnetic_hardness_parameter": 0.91, "bound_on_the_energy_product_kJ_per_m3": 89, "spin_magnetisation_T": 0.67, "orbital_moments_μB": {"spins along c": {"Mn1": 0.022, "Mn2": 0.024, "Pt1": 0.034, "Pt2": -0.008, "Pt3": 0.018, "Pt4": 0.026, "Pt5": 0.008}, "spins along [110]": {"Mn1": 0.02, "Mn2": 0.025, "Pt1": 0.029, "Pt2": 0.005, "Pt3": 0.013, "Pt4": 0.027, "Pt5": 0.005}}}, "structure": {"cell": {"a": 3.936, "c": 15.751}, "sites": [["Mn", "1a", 0, 0, 0], ["Mn", "2g", 0, 0, 0.2467], ["Pt", "1c", 0.5, 0.5, 0], ["Pt", "1d", 0.5, 0.5, 0.5], ["Pt", "2h", 0.5, 0.5, 0.2463], ["Pt", "4i", 0, 0.5, 0.1231], ["Pt", "4i", 0, 0.5, 0.3687], ["In", "1b", 0, 0, 0.5]], "relaxed_in": "r²SCAN", "starting_structure": "a calculated one from the Alexandria database"}, "ground_state": {"method": "r²SCAN", "program": "dft", "energy_above_hull_meV_per_atom": 3, "magnetic_order": "ferromagnetic"}, "notes_on_the_results": {"notes": ["Spin–orbit coupling is added to the collinear state by second variation. In r²SCAN the spin moments within atomic spheres are Mn1 4.07, Mn2 4.07, Pt1 0.24, Pt3 0.19, Pt4 0.23, Pt5 0.11 μB.", "The easy axis is c. Spins at right angles to it, along [110], cost 0.150 meV per magnetic atom more, so K = 0.295 MJ/m³, to within about 0.137 from the k-points and how they are summed.", "In meV per magnetic atom, the energy along [110] less that along c is made of +0.074 from spin–orbit coupling in second variation with smearing, +0.105 from removing the smearing and −0.029 from the dipolar fields between the atoms (without a sample's shape). Half the change in each element's spin–orbit energy is Mn +0.027, Pt +0.045, In −0.006. That splits what two elements cause together equally between them, and would add up to the first part if second order were exact. The shares leave out what removing the smearing adds, so they are at best a rough guide to which element causes the anisotropy.", "Orbital moments are means over a site's atoms, projected on orthogonalised (Löwdin) atomic orbitals, in second variation, and positive where parallel to the atom's spin.", "The dipolar part is summed over the spin density of the run without spin–orbit coupling. It leaves out each atom's field on itself, taking an atom to be all the points that lie nearest to it. With touching spheres as the atoms, it would be −0.030 meV per magnetic atom, in place of −0.029.", "In its projected form, r²SCAN sees the spin density only along the direction that is being tested, so a tilt of the spins away from that direction has no exchange field.", "The finest k-mesh has 5,400 points. The directions' energies are summed on it by tetrahedra, which have no smearing but converge more slowly with the k-mesh. The density, the spin and orbital moments and the elements' shares have a Gaussian smearing of 0.1 eV. The PAW data and the cutoff, of 627 eV, are the defaults of the DFT code."]}, "run_times": {"this_property": ["r²SCAN single point (16 atoms, 200 k-points, spin-polarised): 47 s on 8 vCPUs (Intel Xeon).", "NumPy and SciPy, dipolar sum over the spin density: 10 s on 8 vCPUs (Intel Xeon).", "r²SCAN single point with force-theorem magnetic anisotropy, continued from the converged state, 2 runs (16 atoms, 200 k-points, spin-polarised): 7.2 min (1,600-point k-mesh for the non-self-consistent bands) and 16 min (5,400-point k-mesh for the non-self-consistent bands) on 8 vCPUs (Intel Xeon).", "Together these used 3.2 vCPU-hours."]}}